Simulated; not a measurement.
{"formula": "MoNi3Pd3", "space_group": "P6_3/m", "property": "electric field gradients and quadrupole couplings", "method": {"name": "r²SCAN", "program": "our DFT code", "known_error": "In our tests on 74 crystals, 83 quadrupole couplings of various elements lay typically 10% from the measured ones, and within 25% four times in five, though small ones can be far off."}, "notes": ["The gradients are for atoms at rest. Vzz is the tensor's principal value of largest size. A coupling is the size of eQVzz/h, for the isotope's tabulated quadrupole moment Q (Stone, IAEA, INDC(NDS)-0833, 2021).", "The gradient at Pd is what is left of large parts that cancel. In our repeats of gradients over 0.3 × 10²¹ V/m² that passed our other checks, our DFT code's and VASP's sizes differed by over a quarter at 3 of 36 sites of Pd and 12 of 55 of Pt.", "The gradient at Ni is less sure than the known error says. In our repeats of gradients over 0.3 × 10²¹ V/m² that passed our other checks, our DFT code's and VASP's sizes differed by over a quarter at 17 of 48 sites of Ni and 12 of 44 of Ir, against 4% of all others."], "caution": "Some of these results are doubtful; see the notes after them.", "structure": {"cell": {"a": 7.033, "c": 4.261}, "sites": [["Mo", "2c", "1/3", "2/3", 0.25], ["Ni", "6h", 0.4887, 0.104, 0.25], ["Pd", "6h", 0.0534, 0.7997, 0.25]], "relaxed_in": "r²SCAN", "starting_structure": "a calculated one from the Alexandria database"}, "values": {"sites": {"Mo": {"Vzz_1e21_V_per_m2": -1.73, "asymmetry": 0.0, "Vzz_axis": "along c", "isotope": "95Mo", "quadrupole_coupling_size_MHz": 0.919, "highest_NQR_line_MHz": 0.276}, "Ni": {"Vzz_1e21_V_per_m2": -2.56, "asymmetry": 0.93, "isotope": "61Ni", "quadrupole_coupling_size_MHz": 10.0, "highest_NQR_line_MHz": 5.68}, "Pd": {"Vzz_1e21_V_per_m2": 6.85, "asymmetry": 0.01, "isotope": "105Pd", "quadrupole_coupling_size_MHz": 109, "highest_NQR_line_MHz": 32.8}}}, "ground_state": {"method": "r²SCAN", "program": "our DFT code", "energy_above_hull_meV_per_atom": 66, "magnetic_order": "none"}, "notes_on_the_results": {"notes": ["By Löwdin's projections, Mo's d orbitals hold 5.27 electrons, and dxy + dx²−y² − (dxz + dyz)/2 − dz² is −0.09, with z along the axis of Vzz. These counts move charge from anions to cations, so they compare only between sites with like neighbours, and to about 0.03 electron. A positive imbalance makes Vzz more positive, but uneven p orbitals, which aren't counted, often outweigh it.", "At Ni and Pd, a coarser mesh of k-points may change the gradient by up to a quarter, or by 0.04 × 10²¹ V/m² where it is small.", "Where the asymmetry is near 1, Vzz's sign and axis say little."]}, "run_times": {"this_property": ["Our DFT code, r²SCAN single point with electric field gradients, 2 runs (14 atoms): 9 s (588 k-points) and 14 s (1,215 k-points) on 16 vCPUs (Intel Xeon).", "Our DFT code, r²SCAN single point (14 atoms, 588 k-points): 8 s on 16 vCPUs (AMD EPYC).", "Together these used 8.3 vCPU-minutes."]}}